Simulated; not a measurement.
{"formula": "BaAg2", "space_group": "I4_1/amd", "property": "plasma frequency and Fermi velocity", "method": {"name": "r²SCAN", "program": "The DFT code and BoltzTraP2 26.3.1", "known_error": "In our tests on 28 metals, its plasma frequencies missed the measured ones by 13% in the median and were mostly too high, most of all in the magnets Fe and FeSn, at 1.7 and 2.6 times the measured."}, "notes": ["BoltzTraP2 interpolated the bands from 108 irreducible k-points. The sums over the Fermi surface are at 300 K, without spin–orbit coupling. The plasma frequency is Drude's, unscreened. All electrons are taken to have one mean free path λ, which isn't calculated. Correlations that make electrons heavier are left out."], "caution": "The crystal's structure or ground state is in some doubt; see the notes after the results.", "values": {"plasma_frequency_eV": 3.68, "rms_fermi_velocity_1e5_m_per_s": 5.84, "resistivity_times_mean_free_path_1e-16_ohm_m2": 23.3, "lowest_plasma_frequency_eV": 3.11, "highest_plasma_frequency_eV": 4.62, "resistivity_times_mean_free_path_along_best_axis_1e-16_ohm_m2": 15.3, "resistivity_times_mean_free_path_along_worst_axis_1e-16_ohm_m2": 31.5}, "structure": {"origin_choice": 2, "cell": {"a": 4.617, "c": 17.044}, "sites": [["Ba", "4a", 0, 0.75, 0.125], ["Ag", "8e", 0, 0.25, 0.2941]], "relaxed_in": "r²SCAN", "starting_structure": "a calculated one from the Alexandria database"}, "ground_state": {"method": "r²SCAN", "program": "dft", "energy_above_hull_meV_per_atom": 19, "magnetic_order": "none"}, "notes_on_the_results": {"notes": ["The plasma frequency is 3.11 eV in the ab plane and 4.62 along c, with a root mean square of 3.68. On their own k-mesh, these sums have 0.46 states per eV and atom at the Fermi level.", "The resistivity times λ is 31.5 × 10⁻¹⁶ Ω m² in the ab plane and 15.3 along c, with a harmonic mean of 23.3.", "The remaining notes are on the crystal's structure and ground state.", "The crystal lies 19 meV per atom above another structure of this formula, one from the Materials Project in space group P6/mmm.", "Another structure of this formula, a measured one (COD 2009180) in space group Imma, lies 12 meV per atom below the crystal."]}, "run_times": {"this_property": ["r²SCAN single point with band energies, 2 runs (6 atoms, 243 k-points): 16 s (bands at 48 k-points) and 17 s (bands at 108 k-points) on 4 vCPUs (Intel Xeon).", "r²SCAN single point with band energies (6 atoms, 243 k-points, bands at 320 k-points): 11 s on 16 vCPUs (Intel Xeon).", "BoltzTraP2, band interpolation and Boltzmann transport, 2 runs (6 atoms): 7 s (6 bands, 48 irreducible k-points) and 7 s (4 bands, 108 irreducible k-points) on 4 vCPUs (AMD EPYC).", "Together these used 6.1 vCPU-minutes."]}}